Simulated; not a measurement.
{"formula": "TiGe2", "space_group": "Fddd", "property": "surface energy and work function", "of": {"face": "(1 3 1)", "termination": "TiGe2, with TiGe2 at 0.60 Å beneath it as cut"}, "method": {"name": "r²SCAN on a slab", "program": "dft", "known_error": "In our r²SCAN tests, work functions were 0.2 eV too low on average and up to 0.7 (37 faces of 16 crystals), and five elements' mean surface energies within 21% of measurement; compounds' are untested."}, "notes": ["The surface stress is rough: in our test on one face of a metal, it went from 0.8 to 1.9 N/m with the mesh and the thickness.", "The cut breaks 25.3 Ti–Ge (2.62 to 2.91 Å), 7.6 Ti–Ti (3.32 Å) and 2.5 Ge–Ge (2.63 Å) bonds per nm², for the two new faces together.", "The slab is bare and stoichiometric. A learned potential (PET-OMat) chose its cut and starting positions, from which r²SCAN relaxed it. A reconstruction may have been missed, and no other thickness was tried.", "The remaining notes are on the crystal's structure and ground state.", "A real form can lie above another if it is made at high pressure or temperature. DFT can also misrank two forms, as r²SCAN puts rutile above anatase, and hcp Co above bcc."], "caution": "The crystal's structure or ground state is in some doubt; see the notes after the results.", "structure": {"origin_choice": 2, "cell": {"a": 5.037, "b": 8.624, "c": 8.744}, "sites": [["Ti", "8a", 0.125, 0.125, 0.125], ["Ge", "16f", 0.125, 0.457, 0.125]], "relaxed_in": "r²SCAN", "starting_structure": "a calculated one from the Materials Project", "slab": {"atoms": 30, "thickness_A": 12.0, "surface_cell": {"a": 5.05, "b": 7.94, "gamma": 99.2}}}, "values": {"surface_energy_J_per_m2": 1.32, "work_function_eV": 4.32, "tensile_surface_stress_averaged_over_directions_N_per_m": 0.8, "outer_atoms_move_out_from_slab_middle_A": {"Ge": 0.03, "Ti": -0.22}}, "ground_state": {"method": "r²SCAN", "program": "dft", "energy_above_hull_meV_per_atom": 49, "magnetic_order": "none"}, "notes_on_the_results": {"notes": ["The remaining notes are on the crystal's structure and ground state.", "Another structure of this formula, one built by analogy with a form of HfGe₂, in space group Cmcm, lies 10 meV per atom below the crystal."]}, "run_times": {"this_property": ["The learned potential PET-OMat, first guess at the structure, which DFT may not use (6 atoms): 7 s on 4 vCPUs (AMD EPYC).", "The learned potential PET-OMat, screening and relaxations of candidate slabs, 3 runs (at most 112 atoms): from 22 s (1 face) to 2.2 min (14 faces) on 16 vCPUs, summing to 3.0 min.", "r²SCAN relaxation in a fixed cell, 3 runs (cell with vacuum): from 72 s (24 atoms, 64 k-points, 4 steps) to 7.3 min (24 atoms, 64 k-points, 10 steps) on 16 vCPUs, summing to 11 min.", "r²SCAN single point (30 atoms, 77 k-points, cell with vacuum): 7 s on one H100 GPU.", "r²SCAN single point, 3 runs: from 29 s (6 atoms, 2,079 k-points) to 36 s (24 atoms, 121 k-points, cell with vacuum) on 16 vCPUs (AMD EPYC), summing to 94 s.", "r²SCAN single point, 2 runs (6 atoms): 24 s (1,815 k-points) and 24 s (1,936 k-points) on 4 vCPUs (AMD EPYC).", "Together these used 4.3 vCPU-hours and 7 s of an H100.", "These runs were for 3 cuts of its faces together."]}}